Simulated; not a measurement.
{"material": "amorphous SiO₂/largely crystalline HfO₂ with an oxide layer of 50% Ba and 50% La, at 3.6×10¹⁴ cations/cm²", "family": "thinner and thicker dipole layers between amorphous silica and largely crystalline hafnia", "design": {"dopant": "La", "codopant": "Ba", "share": 50, "cations": 4}, "added_cations_1e14_per_cm2": {"Ba": 1.81, "La": 1.81}, "method": "Learned potentials made this structure. NEP89 quenched the two films, and PET-MAD relaxed them, and then, with every mass set to 25 u, melted the middle of the stack at 5000 K, held it at 3200 K for 4.5 ps, cooled it to 1400 K in 9 ps and then to 100 K, and relaxed it. r²SCAN at 500 eV (PAW, Γ point, dipole correction) then relaxed it for up to 12 steps, towards 0.12 eV/Å. Atoms tagged 0 stayed where the potentials put them, and those tagged 2 moved as one body. The undoped stacks' and crystalline oxides' values were calculated beforehand in the DFT code, with the same PAW files. A threshold shift is the vacuum step of a blank, which is the same stack with a layer of HfO₂, less this stack's. The blank's layer has as many cations as this one. What HSE06 adds to the blank is taken from a blank with eight. No cell was tested for whether bonds still join the silica to the hafnia.", "check_against_measurements": "At this dose the method failed its check. With La, Al and Y, mean shifts from the blank were 0.165 V off, where predicting no shift gives 0.166, though the three came out in the measured order. From the stack with no layer, which wasn't the check's zero, they were 0.05 V off. The measured values were interpolated or scaled from other doses, and the other elements and quantities are unchecked at this one. No measured shift was compared for Ba. Measured with La alone, in other stacks: −55 mV for each 10¹⁴/cm² (Suarez-Segovia et al., IEEE Electron Device Letters), and −0.35 V from a cap of unknown dose (Sato et al., VLSI Symposium 2008).", "limits": "There is no silicon channel, gate metal or fixed charge, and the layer was put at the interface by hand. The potentials have no explicit long-range electrostatics. PET-MAD's energies favour large dipoles more than r²SCAN's do, so it probably exaggerates differences between layers. The slab's free faces can set its gap. The melt's height is fixed by an assumed volume for each oxide, which the added thickness mostly repeats.", "note": "This is one small glass. Its step scatters from glass to glass by 0.6 to 1.2 V, depending on the layer, so only the mean of many is a prediction. A state's shares are as the DFT code divides it among the atoms, and another division would give other shares.", "zero_of_the_shifts": "The blank only adds HfO₂ to HfO₂, which should shift nothing, yet its vacuum step lies 0.21 ± 0.05 V from that of the stack with no layer, for an unknown cause. So the zero of these shifts is unsure by about that much, and those from the blank were mostly more negative than the measured ones.", "threshold_shift_of_all_cells_V": {"mean": -0.642, "standard_error": 0.069, "cells": 128, "mean_from_the_stack_with_no_layer": -0.429}, "r2SCAN": {"vacuum_step_hafnia_less_silica_eV": -1.559, "slab_gap_eV": 4.088, "highest_filled_state_shares": {"O": 0.93, "Si": 0.03, "Hf": 0.03, "Ba": 0.0, "La": 0.01}, "lowest_empty_state_shares": {"O": 0.39, "Si": 0.0, "Hf": 0.61, "Ba": 0.0, "La": 0.0}, "threshold_shift_V": 0.896, "largest_force_left_eV_per_angstrom": 0.115, "dopants": {"Ba": {"effective_coordination_number": 5.91, "oxygen_bond_angstrom": 2.754, "share_of_its_oxygens_on_Si": 0.75, "share_of_its_oxygens_on_Hf": 0.42}, "La": {"effective_coordination_number": 4.25, "oxygen_bond_angstrom": 2.357, "share_of_its_oxygens_on_Si": 0.7, "share_of_its_oxygens_on_Hf": 0.4}}, "Si_O_Si_bridges": 44, "oxygens_on_one_Si": 9, "O_O_bonds": 0}, "structure_from_the_learned_potentials": {"cell_angstrom": [10.5, 10.5, 28.0], "elements": "O Si Si O Si Si O O O O O O O O Si Si O Si O O Si O Si O O O O O O O O O Si Si Si Si O Si O O O O O O O O O Si Si Si O O Si O Si Si Si O O Si O Si O O O O O O O O Si O O O O Hf O Hf Hf O O Hf O O Hf O O O O O O O O O Hf O O O O Hf Hf O Hf Hf Hf O O Hf O Hf O O Hf Hf Hf O Hf O Hf Hf O Hf O O O O O O O O O O O O Hf O O Hf O O Hf Hf O O Ba O O La O O O Ba La", "tags": "001111010100100111101010100001111000001110011111100001000101111000001001212112212111211222221112121212211222212222211212111111122121111222211212111111111", "positions_angstrom": [[3.792, 8.636, 7.644], [7.759, 6.128, 5.911], [9.673, 1.324, 9.512], [5.535, 9.501, 12.251], [10.468, 8.838, 8.938], [2.082, 9.254, 11.309], [2.529, 9.743, 5.715], [4.473, 5.176, 9.915], [0.84, 8.974, 7.518], [9.608, 7.408, 8.995], [9.82, 1.981, 8.047], [0.315, 0.647, 6.027], [0.908, 8.74, 10.24], [5.934, 2.507, 5.621], [5.158, 8.145, 8.386], [6.159, 0.5, 11.998], [5.384, 1.667, 12.748], [3.194, 0.9, 9.115], [0.549, 4.459, 14.332], [5.305, 6.587, 8.003], [1.761, 1.692, 11.374], [7.894, 6.068, 7.522], [5.394, 5.294, 11.308], [7.062, 10.428, 5.575], [6.277, 0.705, 10.369], [6.581, 5.103, 5.463], [7.075, 1.338, 7.773], [5.059, 8.904, 5.338], [7.426, 7.683, 5.502], [5.28, 8.594, 9.871], [3.344, 8.156, 11.639], [8.608, 2.312, 10.33], [7.699, 3.681, 10.198], [0.003, 4.905, 6.05], [1.467, 10.311, 6.8], [2.9, 5.617, 5.844], [6.392, 8.9, 7.643], [5.436, 4.038, 5.928], [4.605, 4.796, 12.584], [5.726, 6.887, 11.646], [6.412, 3.13, 9.412], [0.161, 3.307, 5.897], [8.515, 2.015, 5.724], [6.884, 4.524, 11.363], [1.18, 8.599, 12.665], [2.071, 0.274, 12.159], [2.869, 2.084, 10.234], [8.047, 0.124, 14.289], [6.08, 1.595, 9.018], [7.073, 1.446, 6.154], [10.377, 5.223, 7.649], [4.625, 1.343, 8.352], [3.629, 8.592, 6.008], [8.716, 4.856, 9.67], [6.535, 8.962, 6.004], [9.963, 1.967, 6.427], [4.356, 5.309, 8.268], [0.435, 1.41, 10.495], [9.2, 5.596, 5.329], [1.642, 3.216, 14.111], [3.022, 10.057, 10.001], [4.936, 8.29, 11.393], [9.493, 10.176, 9.23], [1.372, 5.433, 5.376], [4.016, 4.548, 5.257], [2.956, 5.472, 7.47], [5.168, 4.098, 7.544], [2.117, 0.875, 7.874], [7.408, 1.287, 15.224], [3.246, 7.139, 5.436], [9.157, 5.873, 8.502], [7.65, 0.328, 12.679], [4.257, 7.425, 22.743], [4.304, 0.791, 18.15], [0.76, 10.239, 22.698], [7.758, 7.888, 16.28], [4.056, 6.1, 18.052], [0.759, 3.619, 21.208], [4.26, 8.871, 21.221], [0.673, 3.731, 19.076], [6.012, 5.034, 20.726], [2.573, 4.88, 18.582], [9.287, 6.418, 17.101], [3.148, 3.649, 14.405], [4.259, 3.618, 21.21], [9.638, 3.859, 16.954], [2.513, 8.797, 17.185], [6.011, 10.284, 20.736], [0.758, 4.984, 22.683], [7.757, 10.238, 22.697], [7.761, 4.985, 22.683], [2.51, 5.033, 20.727], [7.802, 4.231, 18.942], [0.794, 7.727, 15.383], [2.73, 10.213, 18.636], [7.757, 2.181, 22.739], [0.961, 6.272, 18.5], [7.757, 7.425, 22.742], [1.214, 1.969, 15.106], [6.008, 6.28, 22.313], [9.381, 5.145, 15.285], [4.257, 2.179, 22.741], [0.759, 8.872, 21.223], [0.827, 2.532, 17.053], [7.884, 2.52, 16.726], [2.51, 2.504, 20.926], [9.509, 7.758, 20.931], [7.759, 8.872, 21.222], [9.508, 10.284, 20.741], [5.871, 4.857, 18.336], [6.008, 7.758, 20.93], [2.508, 10.285, 20.739], [9.508, 6.279, 22.313], [9.507, 1.037, 22.322], [2.509, 6.28, 22.313], [0.599, 9.209, 19.013], [9.677, 5.069, 18.635], [0.759, 2.181, 22.738], [9.297, 10.384, 18.561], [6.008, 1.033, 22.32], [9.655, 10.438, 14.164], [0.58, 7.87, 17.318], [8.401, 6.738, 14.668], [9.602, 1.342, 17.138], [6.115, 9.118, 16.983], [4.259, 3.818, 19.128], [4.369, 8.904, 19.122], [9.508, 2.506, 20.927], [4.263, 10.237, 22.695], [7.959, 3.882, 15.011], [4.26, 4.984, 22.683], [7.452, 1.176, 18.308], [4.168, 7.481, 15.253], [7.775, 9.183, 19.144], [4.532, 7.79, 17.058], [9.51, 5.033, 20.726], [6.007, 2.505, 20.927], [7.758, 3.62, 21.208], [2.51, 7.759, 20.931], [6.091, 3.516, 16.911], [5.975, 10.334, 18.598], [2.509, 1.035, 22.321], [9.355, 9.031, 17.024], [0.759, 7.425, 22.742], [9.014, 8.193, 12.56], [6.423, 6.553, 17.212], [1.506, 2.786, 12.523], [1.26, 9.916, 14.518], [2.162, 3.994, 16.924], [7.517, 9.152, 14.702], [1.48, 1.135, 18.177], [2.642, 6.366, 13.726], [5.431, 3.367, 14.202]]}, "structure_after_r2SCAN": {"cell_angstrom": [10.5, 10.5, 28.0], "elements": "O Si Si O Si Si O O O O O O O O Si Si O Si O O Si O Si O O O O O O O O O Si Si Si Si O Si O O O O O O O O O Si Si Si O O Si O Si Si Si O O Si O Si O O O O O O O O Si O O O O Hf O Hf Hf O O Hf O O Hf O O O O O O O O O Hf O O O O Hf Hf O Hf Hf Hf O O Hf O Hf O O Hf Hf Hf O Hf O Hf Hf O Hf O O O O O O O O O O O O Hf O O Hf O O Hf Hf O O Ba O O La O O O Ba La", "tags": "001111010100100111101010100001111000001110011111100001000101111000001001212112212111211222221112121212211222212222211212111111122121111222211212111111111", "positions_angstrom": [[3.792, 8.636, 7.644], [7.759, 6.128, 5.911], [9.651, 1.283, 9.488], [5.519, 9.445, 12.237], [10.449, 8.831, 8.911], [2.117, 9.198, 11.231], [2.529, 9.743, 5.715], [4.483, 5.144, 9.904], [0.84, 8.974, 7.518], [9.599, 7.398, 9.002], [9.82, 1.981, 8.047], [0.315, 0.647, 6.027], [0.92, 8.73, 10.177], [5.934, 2.507, 5.621], [5.158, 8.145, 8.386], [6.15, 0.432, 11.946], [5.346, 1.57, 12.691], [3.208, 0.875, 9.094], [0.441, 4.307, 14.174], [5.305, 6.587, 8.003], [1.743, 1.599, 11.312], [7.894, 6.068, 7.522], [5.416, 5.241, 11.29], [7.062, 10.428, 5.575], [6.278, 0.661, 10.327], [6.581, 5.103, 5.463], [7.075, 1.338, 7.773], [5.059, 8.904, 5.338], [7.426, 7.683, 5.502], [5.352, 8.562, 9.87], [3.362, 8.078, 11.532], [8.629, 2.29, 10.328], [7.719, 3.656, 10.194], [0.003, 4.905, 6.05], [1.467, 10.311, 6.8], [2.9, 5.617, 5.844], [6.392, 8.9, 7.643], [5.436, 4.038, 5.928], [4.595, 4.73, 12.531], [5.755, 6.827, 11.623], [6.427, 3.114, 9.41], [0.161, 3.307, 5.897], [8.515, 2.015, 5.724], [6.911, 4.483, 11.367], [1.208, 8.494, 12.549], [2.094, 0.196, 12.105], [2.859, 2.041, 10.211], [8.078, 0.014, 14.149], [6.079, 1.585, 9.012], [7.073, 1.446, 6.154], [10.377, 5.223, 7.649], [4.625, 1.343, 8.352], [3.629, 8.592, 6.008], [8.718, 4.848, 9.664], [6.535, 8.962, 6.004], [9.963, 1.967, 6.427], [4.356, 5.309, 8.268], [0.433, 1.276, 10.436], [9.2, 5.596, 5.329], [1.554, 3.086, 13.994], [3.057, 10.011, 9.948], [4.961, 8.223, 11.374], [9.446, 10.142, 9.181], [1.372, 5.433, 5.376], [4.016, 4.548, 5.257], [2.956, 5.472, 7.47], [5.168, 4.098, 7.544], [2.117, 0.875, 7.874], [7.431, 1.145, 15.106], [3.246, 7.139, 5.436], [9.157, 5.873, 8.502], [7.665, 0.268, 12.559], [4.167, 7.192, 22.475], [4.218, 0.557, 17.851], [0.67, 10.006, 22.43], [7.674, 7.724, 16.052], [3.96, 5.91, 17.784], [0.669, 3.386, 20.94], [4.17, 8.638, 20.953], [0.588, 3.527, 18.832], [5.921, 4.801, 20.458], [2.496, 4.697, 18.331], [9.163, 6.262, 16.903], [3.046, 3.558, 14.259], [4.168, 3.385, 20.942], [9.589, 3.704, 16.724], [2.404, 8.64, 16.864], [5.921, 10.051, 20.468], [0.668, 4.752, 22.415], [7.667, 10.005, 22.429], [7.671, 4.752, 22.415], [2.419, 4.8, 20.459], [7.722, 3.982, 18.657], [0.67, 7.446, 15.151], [2.646, 9.994, 18.368], [7.666, 1.948, 22.471], [0.871, 6.068, 18.253], [7.666, 7.192, 22.474], [1.157, 1.803, 14.947], [5.918, 6.048, 22.045], [9.276, 5.006, 15.081], [4.167, 1.946, 22.473], [0.669, 8.639, 20.955], [0.75, 2.349, 16.891], [7.821, 2.396, 16.606], [2.42, 2.271, 20.658], [9.419, 7.525, 20.663], [7.669, 8.639, 20.954], [9.418, 10.052, 20.473], [5.768, 4.681, 18.109], [5.918, 7.525, 20.662], [2.418, 10.052, 20.471], [9.418, 6.046, 22.045], [9.417, 0.804, 22.054], [2.418, 6.047, 22.045], [0.524, 8.977, 18.768], [9.602, 4.886, 18.39], [0.669, 1.948, 22.47], [9.205, 10.168, 18.322], [5.918, 0.8, 22.052], [9.679, 10.307, 14.024], [0.48, 7.656, 17.07], [8.287, 6.586, 14.446], [9.519, 1.206, 17.019], [6.013, 8.922, 16.696], [4.164, 3.624, 18.872], [4.273, 8.678, 18.849], [9.418, 2.273, 20.66], [4.173, 10.004, 22.427], [7.842, 3.756, 14.881], [4.17, 4.751, 22.415], [7.358, 0.949, 18.103], [4.091, 7.276, 14.974], [7.683, 8.93, 18.868], [4.444, 7.584, 16.771], [9.42, 4.8, 20.458], [5.917, 2.272, 20.659], [7.667, 3.387, 20.941], [2.419, 7.526, 20.663], [5.964, 3.322, 16.713], [5.883, 10.109, 18.328], [2.419, 0.802, 22.053], [9.299, 8.865, 16.764], [0.669, 7.192, 22.474], [8.997, 8.103, 12.4], [6.322, 6.361, 16.968], [1.41, 2.71, 12.406], [1.296, 9.74, 14.409], [2.068, 3.816, 16.692], [7.523, 9.036, 14.509], [1.406, 0.934, 17.989], [2.509, 6.177, 13.452], [5.339, 3.265, 14.155]]}, "run_times": ["melt and quench of 2 cells with the learned potential PET-MAD, 64 runs (153 atoms): 1,863 to 4,908 s each on 4 vCPUs (AMD EPYC, Intel Xeon).", "r²SCAN relaxation, 128 runs (153 atoms): 119 to 816 s each on 16 vCPUs (AMD EPYC, Intel Xeon).", "HSE06 single point, 4 runs (153 atoms): 329 to 444 s each on 16 vCPUs (AMD EPYC)."]}